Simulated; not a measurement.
{"material": "amorphous SiO₂/largely crystalline HfO₂ with an oxide layer of 75% Li and 25% Sr", "family": "dipole layers between amorphous silica and largely crystalline hafnia", "design": {"dopant": "Sr", "codopant": "Li", "share": 75}, "added_cations_1e14_per_cm2": {"Li": 5.44, "Sr": 1.81}, "method": "Learned potentials made this structure. NEP89 quenched the two films, and PET-MAD relaxed them, and then, with every mass set to 25 u, melted the middle of the stack at 5000 K, held it at 3200 K for 4.5 ps, cooled it to 1400 K in 9 ps and then to 100 K, and relaxed it. r²SCAN at 500 eV (PAW, Γ point, dipole correction) then relaxed it for up to 12 steps, towards 0.12 eV/Å. Atoms tagged 0 stayed where the potentials put them, and those tagged 2 moved as one body. The undoped stacks' and crystalline oxides' values were calculated beforehand in the DFT code, with the same PAW files. A threshold shift is the vacuum step of a blank, which is the same stack with a layer of HfO₂, less this stack's.", "check_against_measurements": "This method missed its check: for six elements, differences between mean shifts were 0.32 V off, where 0.25 was allowed and predicting no change gives 0.44. That supports a large change's direction, and not its size. The other quantities are unchecked. No measured shift was compared for Li. Measured with Sr alone, in other stacks: the most negative of five caps of unknown dose (Kirsch et al., Applied Physics Letters, 2008), whose shifts were 0.25 to 0.6 V in size (Sivasubramani et al., VLSI Symposium 2007).", "limits": "There is no silicon channel, gate metal or fixed charge, and the layer was put at the interface by hand. The potentials have no explicit long-range electrostatics. PET-MAD's energies favour large dipoles more than r²SCAN's do, so it probably exaggerates differences between layers. The slab's free faces can set its gap. The melt's height is fixed by an assumed volume for each oxide, which the added thickness mostly repeats.", "note": "This is one small glass. Its step scatters from glass to glass by 0.6 to 1.2 V, depending on the layer, so only the mean of many is a prediction. A state's shares are as the DFT code divides it among the atoms, and another division would give other shares.", "zero_of_the_shifts": "The blank only adds HfO₂ to HfO₂, which should shift nothing, yet its vacuum step lies 0.26 ± 0.05 V from that of the stack with no layer, for an unknown cause. So the zero of these shifts is unsure by about that much, and those from the blank were mostly more negative than the measured ones.", "threshold_shift_of_all_cells_V": {"mean": -1.035, "standard_error": 0.076, "cells": 128, "mean_from_the_stack_with_no_layer": -0.77}, "r2SCAN": {"vacuum_step_hafnia_less_silica_eV": -1.502, "slab_gap_eV": 3.63, "highest_filled_state_shares": {"O": 0.94, "Si": 0.04, "Hf": 0.0, "Sr": 0.01, "Li": 0.0}, "lowest_empty_state_shares": {"O": 0.4, "Si": 0.0, "Hf": 0.6, "Sr": 0.0, "Li": 0.0}, "threshold_shift_V": -0.057, "largest_force_left_eV_per_angstrom": 0.108, "dopants": {"Li": {"effective_coordination_number": 3.2, "oxygen_bond_angstrom": 1.978, "share_of_its_oxygens_on_Si": 0.55, "share_of_its_oxygens_on_Hf": 0.55}, "Sr": {"effective_coordination_number": 5.16, "oxygen_bond_angstrom": 2.499, "share_of_its_oxygens_on_Si": 0.9, "share_of_its_oxygens_on_Hf": 0.3}}, "Si_O_Si_bridges": 41, "oxygens_on_one_Si": 14, "O_O_bonds": 0}, "structure_from_the_learned_potentials": {"cell_angstrom": [10.5, 10.5, 28.0], "elements": "O O Si O O O O Si Si O O Si O O O Si O O Si Si Si O O Si O O O Si O O Si Si O O O O O Si Si O O O Si Si O O Si O O Si O O O O O O O O O Si O Si Si O O O O Si Si O O Si O Hf O Hf O Hf Hf O O Hf Hf O O O O Hf O O O O O O O Hf O Hf O Hf O Hf O O Hf O O Hf O O O Hf O Hf O O O O O Hf O O O Hf O O O O Hf Hf O Hf Hf Hf O O O Hf O O O O O Hf Sr O Li Li O Li O Li O O Li Sr Li", "tags": "0111010001010011100100100000110011000100101011101110101000011010111101111122111211212222112221121111121221112222222211111211121212211212222112221111111111111", "positions_angstrom": [[2.293, 9.936, 7.218], [6.974, 0.359, 10.647], [3.821, 6.676, 11.315], [2.715, 5.937, 10.379], [10.026, 10.475, 7.424], [9.391, 6.01, 12.066], [7.614, 9.796, 6.115], [3.198, 8.731, 6.624], [0.568, 2.601, 8.691], [3.103, 8.068, 15.823], [9.346, 1.275, 5.327], [2.022, 8.482, 12.837], [1.461, 1.271, 8.699], [9.196, 4.045, 5.458], [3.903, 3.551, 13.966], [6.33, 6.04, 9.829], [6.489, 7.212, 13.076], [6.15, 9.936, 8.27], [1.002, 10.329, 8.118], [8.074, 2.868, 13.889], [3.392, 6.002, 7.5], [3.493, 7.612, 7.777], [4.894, 4.115, 16.83], [0.441, 7.893, 5.824], [5.853, 1.203, 6.309], [0.282, 7.858, 7.465], [1.754, 5.787, 7.567], [6.083, 5.442, 6.766], [7.914, 6.381, 9.978], [4.394, 0.303, 10.031], [0.398, 6.431, 8.276], [9.341, 2.633, 6.247], [6.104, 4.716, 10.66], [3.374, 3.523, 11.123], [2.081, 8.043, 5.552], [0.166, 2.857, 7.15], [4.703, 9.292, 6.142], [2.93, 4.429, 9.797], [6.062, 10.117, 6.654], [10.09, 9.16, 5.243], [0.207, 5.132, 14.97], [6.029, 2.026, 8.769], [0.607, 3.735, 14.258], [9.2, 10.286, 6.018], [0.77, 9.582, 9.558], [1.65, 3.693, 9.237], [10.307, 9.494, 10.866], [9.614, 5.577, 7.68], [9.518, 0.307, 11.42], [3.176, 4.161, 12.673], [9.832, 2.624, 9.65], [6.267, 6.156, 8.209], [3.976, 5.624, 12.545], [4.55, 5.86, 6.299], [0.717, 8.885, 12.023], [10.116, 6.56, 5.312], [7.469, 5.895, 5.993], [5.995, 3.833, 6.77], [8.076, 2.392, 7.227], [5.857, 0.546, 9.47], [3.239, 8.129, 11.742], [9.087, 5.544, 6.103], [7.967, 0.32, 11.923], [3.85, 4.76, 8.47], [9.102, 8.452, 10.66], [9.71, 2.957, 13.888], [5.139, 7.099, 10.423], [9.264, 6.845, 10.741], [6.465, 2.39, 7.252], [7.706, 1.745, 12.719], [0.127, 6.534, 9.831], [6.58, 8.629, 13.759], [5.293, 7.181, 17.705], [6.702, 3.286, 16.879], [4.792, 0.538, 20.748], [8.284, 1.8, 22.327], [7.019, 8.358, 15.319], [1.338, 4.262, 18.304], [3.35, 2.969, 15.833], [6.53, 2.951, 22.756], [1.231, 7.602, 17.611], [3.755, 9.915, 15.077], [10.03, 4.386, 21.225], [7.452, 4.258, 13.452], [4.792, 5.788, 20.742], [10.037, 0.509, 22.701], [1.281, 0.543, 20.743], [4.786, 7.047, 22.324], [3.112, 4.159, 19.164], [5.291, 9.644, 13.919], [10.04, 8.201, 22.754], [8.288, 8.516, 20.941], [4.789, 8.515, 20.935], [6.392, 9.749, 19.082], [10.065, 4.911, 19.041], [4.785, 1.8, 22.327], [2.228, 4.967, 16.681], [4.615, 5.464, 18.561], [8.344, 10.008, 17.105], [8.292, 5.675, 18.576], [3.144, 6.748, 19.016], [1.282, 1.8, 22.326], [10.175, 7.791, 15.558], [1.281, 3.267, 20.934], [1.284, 7.051, 22.321], [0.66, 2.477, 18.154], [1.499, 2.766, 15.204], [10.093, 8.997, 17.18], [6.541, 0.51, 22.699], [4.784, 3.262, 20.932], [3.034, 5.758, 22.686], [10.037, 9.638, 21.227], [8.28, 5.793, 20.744], [3.033, 4.381, 21.222], [8.282, 3.266, 20.936], [1.276, 5.791, 20.741], [4.816, 9.741, 17.036], [1.14, 10.249, 16.808], [8.083, 4.681, 16.876], [6.814, 8.734, 17.28], [3.054, 9.83, 19.072], [3.034, 8.198, 22.752], [6.513, 4.714, 19.028], [4.85, 0.644, 18.588], [4.3, 1.318, 15.31], [6.535, 5.758, 22.7], [6.393, 1.847, 18.171], [6.534, 8.2, 22.757], [1.349, 6.737, 15.612], [6.54, 9.633, 21.23], [8.292, 0.542, 20.745], [1.415, 0.694, 18.503], [3.364, 8.227, 17.786], [6.533, 4.385, 21.226], [10.335, 9.852, 19.071], [10.032, 2.952, 22.754], [3.034, 0.509, 22.694], [8.286, 7.048, 22.328], [3.033, 2.95, 22.752], [2.452, 9.806, 13.643], [1.788, 7.176, 13.719], [1.287, 8.518, 20.93], [10.031, 5.759, 22.696], [3.038, 9.634, 21.227], [8.576, 6.317, 14.288], [1.562, 4.087, 12.944], [6.05, 5.359, 12.667], [1.351, 7.186, 19.445], [7.305, 2.308, 15.23], [4.245, 9.008, 10.265], [3.264, 1.668, 17.786], [5.967, 1.109, 14.296], [7.647, 9.643, 12.987], [8.367, 7.511, 17.935], [8.012, 0.492, 18.793], [8.384, 3.844, 10.954], [2.987, 1.427, 10.076]]}, "structure_after_r2SCAN": {"cell_angstrom": [10.5, 10.5, 28.0], "elements": "O O Si O O O O Si Si O O Si O O O Si O O Si Si Si O O Si O O O Si O O Si Si O O O O O Si Si O O O Si Si O O Si O O Si O O O O O O O O O Si O Si Si O O O O Si Si O O Si O Hf O Hf O Hf Hf O O Hf Hf O O O O Hf O O O O O O O Hf O Hf O Hf O Hf O O Hf O O Hf O O O Hf O Hf O O O O O Hf O O O Hf O O O O Hf Hf O Hf Hf Hf O O O Hf O O O O O Hf Sr O Li Li O Li O Li O O Li Sr Li", "tags": "0111010001010011100100100000110011000100101011101110101000011010111101111122111211212222112221121111121221112222222211111211121212211212222112221111111111111", "positions_angstrom": [[2.293, 9.936, 7.218], [7.174, 0.398, 10.582], [3.966, 6.655, 11.297], [2.797, 5.918, 10.432], [10.026, 10.475, 7.424], [9.512, 5.874, 12.011], [7.614, 9.796, 6.115], [3.198, 8.731, 6.624], [0.568, 2.601, 8.691], [3.706, 7.757, 15.811], [9.346, 1.275, 5.327], [2.296, 8.459, 12.874], [1.461, 1.271, 8.699], [9.196, 4.045, 5.458], [4.384, 3.415, 13.708], [6.452, 6.062, 9.818], [6.859, 7.185, 13.061], [6.15, 9.936, 8.27], [1.002, 10.329, 8.118], [8.459, 2.781, 13.893], [3.392, 6.002, 7.5], [3.493, 7.612, 7.777], [5.59, 3.882, 16.799], [0.441, 7.893, 5.824], [5.853, 1.203, 6.309], [0.282, 7.858, 7.465], [1.754, 5.787, 7.567], [6.083, 5.442, 6.766], [8.008, 6.503, 9.933], [4.537, 0.294, 10.15], [0.398, 6.431, 8.276], [9.341, 2.633, 6.247], [6.285, 4.743, 10.669], [3.573, 3.477, 10.981], [2.081, 8.043, 5.552], [0.166, 2.857, 7.15], [4.703, 9.292, 6.142], [2.945, 4.429, 9.779], [6.062, 10.117, 6.654], [10.09, 9.16, 5.243], [0.718, 4.949, 15.012], [6.029, 2.026, 8.769], [1.038, 3.553, 14.255], [9.2, 10.286, 6.018], [0.836, 9.535, 9.543], [1.632, 3.705, 9.279], [10.506, 9.46, 10.936], [9.614, 5.577, 7.68], [9.719, 0.287, 11.425], [3.498, 4.079, 12.531], [9.824, 2.565, 9.632], [6.267, 6.156, 8.209], [4.215, 5.575, 12.487], [4.55, 5.86, 6.299], [1.002, 8.952, 12.076], [10.116, 6.56, 5.312], [7.469, 5.895, 5.993], [5.995, 3.833, 6.77], [8.076, 2.392, 7.227], [5.957, 0.552, 9.493], [3.454, 8.13, 11.728], [9.087, 5.544, 6.103], [8.157, 0.358, 11.872], [3.85, 4.76, 8.47], [9.29, 8.412, 10.888], [10.107, 2.828, 13.914], [5.256, 7.098, 10.394], [9.36, 6.81, 10.762], [6.465, 2.39, 7.252], [8.025, 1.824, 12.61], [0.206, 6.534, 9.831], [6.892, 8.575, 13.805], [6.081, 6.89, 17.666], [7.384, 3.026, 16.923], [5.641, 0.205, 20.75], [9.133, 1.467, 22.328], [7.619, 8.284, 15.26], [2.135, 3.927, 18.298], [3.938, 2.995, 15.57], [7.379, 2.618, 22.757], [1.814, 7.183, 17.602], [3.947, 9.803, 15.29], [10.88, 4.052, 21.226], [7.823, 4.208, 13.615], [5.641, 5.455, 20.744], [10.886, 0.176, 22.703], [2.13, 0.21, 20.745], [5.635, 6.714, 22.326], [3.923, 3.89, 19.152], [5.542, 9.43, 14.165], [10.889, 7.868, 22.755], [9.137, 8.183, 20.942], [5.638, 8.182, 20.937], [7.232, 9.404, 19.089], [10.873, 4.569, 19.035], [5.634, 1.467, 22.328], [2.912, 4.628, 16.606], [5.423, 5.174, 18.566], [9.143, 9.72, 17.124], [9.114, 5.353, 18.543], [3.916, 6.426, 18.943], [2.131, 1.468, 22.327], [10.814, 7.656, 15.529], [2.13, 2.934, 20.936], [2.133, 6.718, 22.322], [1.471, 2.136, 18.143], [2.047, 2.591, 15.088], [10.882, 8.72, 17.217], [7.39, 0.177, 22.7], [5.633, 2.929, 20.934], [3.883, 5.425, 22.688], [10.886, 9.304, 21.229], [9.129, 5.46, 20.745], [3.882, 4.048, 21.223], [9.131, 2.933, 20.938], [2.125, 5.458, 20.742], [5.543, 9.473, 17.05], [2.2, 9.875, 16.826], [8.86, 4.326, 16.884], [7.582, 8.477, 17.256], [3.88, 9.404, 19.118], [3.884, 7.865, 22.754], [7.328, 4.395, 19.008], [5.667, 0.313, 18.634], [4.675, 1.19, 15.459], [7.384, 5.425, 22.702], [7.185, 1.531, 18.163], [7.384, 7.867, 22.759], [1.921, 6.515, 15.587], [7.389, 9.3, 21.231], [9.141, 0.21, 20.747], [2.296, 0.392, 18.581], [4.199, 7.909, 17.732], [7.382, 4.052, 21.228], [11.171, 9.534, 19.079], [10.881, 2.619, 22.755], [3.884, 0.176, 22.696], [9.135, 6.715, 22.33], [3.882, 2.616, 22.754], [2.755, 9.71, 13.772], [2.136, 7.085, 13.67], [2.136, 8.184, 20.932], [10.88, 5.426, 22.698], [3.887, 9.3, 21.229], [9.053, 6.263, 14.293], [1.92, 3.964, 12.907], [6.375, 5.378, 12.722], [2.145, 6.858, 19.426], [7.767, 2.072, 15.206], [4.425, 8.982, 10.265], [4.05, 1.338, 18.191], [6.361, 0.749, 14.47], [7.74, 9.776, 13.001], [9.126, 7.187, 17.861], [8.808, 0.2, 18.795], [8.481, 3.809, 10.971], [3.123, 1.433, 10.047]]}, "run_times": ["melt and quench of 2 cells with the learned potential PET-MAD, 64 runs (157 atoms): 3,216 to 5,076 s each on 4 vCPUs (AMD EPYC).", "r²SCAN relaxation, 128 runs (157 atoms): 80 to 782 s each on 16 vCPUs (AMD EPYC, Intel Xeon).", "HSE06 single point, 4 runs (157 atoms): 375 to 654 s each on 16 vCPUs (AMD EPYC)."]}